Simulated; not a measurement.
{"formula": "InBi", "space_group": "P4/nmm", "property": "electron–phonon coupling and superconductivity", "method": {"name": "Harmonic phonons and their coupling to the electrons by linear response in r²SCAN, without spin–orbit coupling, and then the isotropic Eliashberg equations, with an assumed μ* of 0.13, the conventional value (arXiv:cond-mat/9604124), which we take at the phonons' root mean square energy", "program": "dft", "known_error": "In our tests on 39 superconductors it gave 0.3 to 5.5 times the measured transition temperature, and typically 1.3 times, on 20 its λ was typically 1.5 times the value inferred from experiment, and a few metals that hardly superconduct, or don't, got transitions of up to 12 K."}, "notes": ["The mesh of phonons stands for a supercell 17 Å wide. The electrons' smearing of 0.4 eV, with which the phonons were calculated, can hide a weak charge-density wave. For the sums over the Fermi surface, the phonons and their coupling were interpolated onto a much denser mesh.", "Spin–orbit coupling is left out, which may matter with Bi.", "Our own script gets the gap at 0 K, which is Δ and not 2Δ, from the isotropic transition by Mitrović's fit, the coherence length from that gap, and the penetration depth from λ and the plasma energy, as means over directions for a crystal without defects.", "The remaining notes are on the crystal's structure and ground state.", "A real form can lie above another if it is made at high pressure or temperature. DFT can also misrank two forms, as r²SCAN puts rutile above anatase, and hcp Co above bcc."], "caution": "Some of these results are doubtful; see the notes after them.", "values": {"electron_phonon_coupling_lambda": 0.52, "lambda_by_the_element_that_moves": {"In": 0.21, "Bi": 0.3}, "three_lowest_branches_share_of_lambda_percent": 48, "most_strongly_coupled_share_of_the_zone_that_gives_half_of_lambda_percent": 19, "superconducting_temperature_K": 0.42, "superconducting_temperature_at_other_mu_star_K": {"0.10": 0.7, "0.16": 0.22}, "superconducting_temperature_anisotropic_K": 0.47, "superconducting_temperature_by_mcmillans_formula_K": 0.52, "superconducting_temperature_by_allen_and_dynes_formula_K": 0.53, "superconducting_gap_meV": 0.064, "london_penetration_depth_nm": 74, "coherence_length_nm": 1500, "sommerfeld_coefficient_with_phonon_enhancement_mJ_per_K2_per_mol_of_formula_units": 1.9, "states_of_both_spins_at_fermi_level_per_eV_per_atom": 0.27, "plasma_energy_eV": 3.3, "root_mean_square_fermi_speed_1e6_m_per_s": 0.69, "coupling_weighted_logarithmic_mean_phonon_energy_meV": 5.1, "coupling_weighted_root_mean_square_phonon_energy_meV": 7.8, "lambda_times_mean_square_phonon_energy_meV2": 31, "phonon_energy_below_which_half_of_lambda_lies_meV": 4.8, "highest_phonon_energy_meV": 17}, "structure": {"origin_choice": 2, "cell": {"a": 4.863, "c": 5.157}, "sites": [["In", "2a", 0.75, 0.25, 0], ["Bi", "2c", 0.25, 0.25, 0.3667]], "relaxed_in": "r²SCAN+rVV10", "starting_structure": "a measured one from the Crystallography Open Database"}, "ground_state": {"method": "r²SCAN+rVV10", "program": "dft", "energy_above_hull_meV_per_atom": 12, "magnetic_order": "none"}, "notes_on_the_results": {"notes": ["The values aren't for the structure given, but for the one to which it relaxes again in r²SCAN without dispersion forces, where its volume is 3.7% larger and its cell's proportions change by 4%.", "The anisotropic transition temperature is from equations that let the gap vary over the Fermi surface, and follow the density of states away from the Fermi level. At a quarter of that temperature, the middle 90% of the states at the Fermi level have gaps of 0.047 to 0.090 meV, a spread of 64% of their mean. With a transition under 1 K, that spread is unsure, and isn't among the values.", "With an eighth of the points on the mesh for the Fermi surface, λ comes out 23% lower, and the transition 0.4 K lower. That is usually mostly the coarser mesh's own error, and no error bar. The full mesh's density of states is within 3% of the converged one. There were 2 runs, in which the phonons' mesh, the k-points and the Fermi surface's mesh stood for supercells of the following widths. At 15, 29 and 87 Å, the softest phonons depended much on their interpolation, and λ was 0.51. The run at 17, 35 and 105 Å gave this result.", "The remaining notes are on the crystal's structure and ground state.", "Its cell's c ends 8% longer than in the measured structure from which it began, which is beyond the usual error.", "The crystal lies 12 meV per atom above another structure of this formula, one from the Materials Project in space group F-43m.", "Spin–orbit coupling takes the ground state's density of states at the Fermi level from 0.23 to 0.16 per eV per atom."]}, "run_times": {"this_property": ["r²SCAN single point (4 atoms, 5×5×5 k-mesh): 5 s on 4 vCPUs (AMD EPYC).", "r²SCAN relaxation, 2 runs (4 atoms): 13 s (288 k-points, 5 steps) and 14 s (320 k-points, 7 steps) on 4 vCPUs (AMD EPYC).", "r²SCAN relaxation (4 atoms, 1,694 k-points, 5 steps): 9 s on 16 vCPUs (AMD EPYC).", "r²SCAN DFPT electron–phonon coupling with its ground state, Boltzmann resistivity and Eliashberg equations (4 atoms, 6×6×6 k-mesh, 3×3×3 q-mesh, 18×18×18 fine k- and q-mesh): 16 min on 16 vCPUs (AMD EPYC).", "r²SCAN DFPT electron–phonon coupling with its ground state, Boltzmann resistivity and Eliashberg equations (4 atoms, 256 k-points, 32-point q-mesh, 6,912-point fine k- and q-mesh): 16 min on 60 vCPUs (Intel Xeon).", "Together these used 20 vCPU-hours."]}}